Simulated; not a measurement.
{"formula": "Pd2HfIn", "space_group": "Fm-3m", "property": "an error bar on a formation energy", "method": {"name": "BEEF-vdW's ensemble, starting from the crystal as relaxed in r²SCAN", "program": "VASP 6.6.1", "settings": {"compare": "elements"}, "run_in": "BEEF-vdW", "as_run": ["Energies in BEEF-vdW, by VASP. Each spread is one standard deviation over its ensemble of functionals, with the structures and densities held.", "The crystal was relaxed again in BEEF-vdW, without spin, as its ground state had no moments, and its volume grew by 3.8%."], "by_quantity": ["formation energy: BEEF-vdW, with its ensemble's spread"], "in_general": "The crystal, its elements and competing phases are relaxed in BEEF-vdW, which has an ensemble of variants (Wellendorff et al., 2012). All variants are GGAs with the same dispersion, so their spread misses shared errors. Of our 124 nonmagnetic compounds, 65% had a measured enthalpy within one spread. BEEF-vdW's formation enthalpies averaged 0.18 eV per atom too shallow for insulators, 0.12 for carbides, nitrides and borides, and about right for intermetallics. VASP gives the energies, their parts, forces and stresses, and ASE makes the ensemble's members from the parts. Our own scripts step the structures to their minima, take differences between phases, and work out the members' spread and shares."}, "notes": ["Energies in BEEF-vdW, by VASP. Each spread is one standard deviation over its ensemble of functionals, with the structures and densities held.", "It wasn't set against any competing phase."], "structure": {"cell": {"a": 6.546}, "sites": [["Pd", "8c", 0.25, 0.25, 0.25], ["Hf", "4a", 0, 0, 0], ["In", "4b", 0.5, 0.5, 0.5]], "relaxed_in": "r²SCAN", "starting_structure": "a calculated one from the Materials Cloud three-dimensional crystals database, as copied in the data set Massive Atomic Diversity"}, "values": {"formation_energy_in_BEEF-vdW_in_eV_per_atom": -0.641, "spread_of_the_formation_energy_over_BEEF-vdW's_ensemble_in_eV_per_atom": 0.092}, "notes_on_the_results": {"notes": ["The crystal was relaxed again in BEEF-vdW, without spin, as its ground state had no moments, and its volume grew by 3.8%.", "Formation energy: −0.641 eV per atom, with a spread of 0.092, from fcc Pd (space group Fm-3m, ferromagnetic in BEEF-vdW, unlike the real metal), hcp Hf (space group P6_3/mmc) and tetragonal In (space group I4/mmm)."], "on_the_method": {"uncertainty_of_the_calculation": {"formation energy": "0.09 eV per atom"}}}, "run_times": {"this_calculation": ["VASP, BEEF-vdW single point (4 atoms, 4×4×4 k-mesh, light settings): 12 s on 16 vCPUs (Intel Xeon).", "The learned potential PET-OMat, finite-difference Hessian to precondition DFT's relaxation, 2 runs (4 atoms): 7 to 10 s each on 4 vCPUs (AMD EPYC).", "VASP, BEEF-vdW relaxation, 2 runs (4 atoms): 81 s (7×7×7 k-mesh, 4 steps) and 2.1 min (12×12×12 k-mesh, 3 steps) on 16 vCPUs.", "VASP, BEEF-vdW single point with its error ensemble, 4 runs: from 24 s (1 atom, 16×16×16 k-mesh) to 77 s (2 atoms, 3,179 k-points) on 16 vCPUs, summing to 3.3 min.", "Together these used 1.9 vCPU-hours."]}}